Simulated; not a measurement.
{"material": "amorphous In₅₁Sn₃₃Hf₁₆ oxide", "family": "amorphous oxide semiconductors", "design": {"base": "In", "second": "Hf", "second_percent": 16, "third": "Sn", "third_percent": 33, "fourth": null, "fourth_percent": 0}, "nominal_atomic_percent": {"Hf": 5.83, "In": 18.58, "O": 63.57, "Sn": 12.02}, "method": "One cell of this glass, which learned potentials quenched from the melt and DFT then relaxed. One cell's values scatter about the glass's. Springs kept the hot anions from pairing. So fast a quench leaves more disorder than a real glass has, and the composition may really crystallise or unmix. VASP then calculated the cells in r²SCAN+rVV10 at one k-point, without spin. A cell counts as relaxed if no force is over 0.15 eV/Å. A learned potential proposes how the ions follow a strain or a field, and directions in which it slides are pinned. That can leave one cell's modulus a fifth too high. The moduli are Voigt's averages, an upper bound. Neighbours are counted within 1.32 times the cation's usual distance to its three nearest anions, and their means are over the cations. The mean bond length averages each kind of bond's median. The formation energy is from the elements' crystals and molecules, whose runs had their own cutoff and k-meshes, with no correction. The electrons' responses are plain r²SCAN's. ε∞ is from our DFT code, by perturbation theory on a 3×3×3 mesh, with the cells as VASP had relaxed them. The ions' part of κ is VASP's, with Born charges from a finite field at one k-point. The spectrum is VASP's, of independent electrons on a 3×3×3 mesh, with the empty bands raised by HSE06's shift. Tauc's line is fitted where α is 30,000 to 200,000 per cm, and no gap is given where it ends well below the cells' lowest transitions. The index is at 633 nm, from our DFT code's ε∞, with that spectrum's dispersion.", "check_against_measurements": {"summary": "Against measurements on dense films and bulk glasses of oxides and oxynitrides, this method's mean error, and its root-mean-square error in a change, were: density 1% low and 5% (45 cases); Young's modulus 18% low and 21% (29 cases); index 1% high and 3% (34 cases); dielectric constant κ 3% low and 37% (76 cases); Tauc gap 13% low and 23% (31 cases, and 1 with no value). Over amorphous materials of all sorts, they were 1% high and 2% for 50 bond lengths, and 1% high and 13% for 53 coordination numbers. No formation energy or thermal conductivity was compared. Those cases had ε∞ from VASP's finite field at one k-point, so the index and κ with our DFT code's ε∞ haven't been compared with measurements.", "properties": {"density": {"bar": "met", "least_change_taken_as_resolved": "12%"}, "Young's modulus": {"bar": "missed, with an error in a change of 21% (23% among films), against a bar of 11% and 64% for predicting no change", "least_change_taken_as_resolved": "26%"}, "refractive index": {"bar": "missed, with an error in a change of 4.1% among films, against a bar of 3.5% and 19% for predicting no change", "least_change_taken_as_resolved": "7%"}, "dielectric constant κ": {"bar": "missed, with an error in a change of 37% (45% among films), against a bar of 15% and 90% for predicting no change", "least_change_taken_as_resolved": "57%"}, "mean bond length": {"bar": "missed, with an error in a change of 2.7% among films, against a bar of 2% and 22% for predicting no change", "least_change_taken_as_resolved": "4%"}, "mean coordination number": {"bar": "missed, with an error in a change of 13% (15% among films), against a bar of 10% and 69% for predicting no change", "least_change_taken_as_resolved": "17%"}}}, "atoms_in_the_cell": {"Hf": 6, "In": 18, "O": 63, "Sn": 12}, "density_g_per_cm3": 7.125, "youngs_modulus_gpa": 112.565, "mean_coordination": 5.722, "mean_bond_length_angstrom": 2.106, "formation_energy_ev_per_atom": -2.12, "static_dielectric_constant": 16.907, "refractive_index": 2.11, "bulk_modulus_gpa": 89.581, "shear_modulus_gpa": 43.611, "electronic_dielectric_constant": 4.264, "hse06_gap_between_levels_at_gamma_ev": 2.794, "failures": [], "structure_from_the_learned_potential": {"cubic_cell_side_angstrom": 10.934, "positions_angstrom": {"Hf": [[7.713, 7.309, 2.767], [2.382, 10.147, 1.19], [1.016, 4.234, 6.039], [9.226, 4.651, 3.848], [7.529, 2.157, 6.251], [0.834, 6.488, 10.654]], "In": [[7.77, 7.396, 6.123], [5.671, 4.542, 3.707], [3.369, 8.07, 9.084], [3.099, 9.778, 4.323], [5.816, 3.872, 10.847], [4.232, 1.882, 2.35], [1.856, 0.439, 6.965], [0.912, 2.479, 0.557], [4.118, 6.984, 1.571], [5.211, 10.028, 6.907], [9.797, 10.495, 5.474], [5.238, 5.162, 7.408], [3.921, 0.986, 9.69], [0.347, 7.784, 3.626], [1.554, 4.805, 2.641], [5.464, 9.492, 0.474], [1.039, 1.307, 3.665], [8.162, 1.782, 2.947]], "O": [[3.167, 4.368, 6.92], [0.04, 7.761, 9.166], [10.003, 0.401, 3.542], [2.394, 7.855, 4.479], [0.726, 3.575, 7.99], [9.442, 1.387, 6.561], [10.336, 8.409, 5.355], [7.51, 3.35, 4.362], [0.382, 4.667, 0.841], [3.757, 0.394, 5.972], [0.966, 9.272, 2.388], [9.48, 8.286, 2.334], [4.779, 7.683, 10.634], [0.455, 0.701, 8.44], [9.733, 3.22, 2.469], [5.014, 5.75, 5.315], [1.253, 6.278, 6.563], [4.589, 4.519, 9.28], [9.659, 9.58, 7.54], [1.118, 10.648, 5.155], [2.081, 10.904, 10.265], [8.524, 5.572, 1.984], [6.967, 10.2, 10.147], [7.931, 6.12, 4.444], [10.223, 3.787, 5.33], [10.082, 2.727, 10.377], [7.005, 6.067, 7.597], [7.671, 0.579, 4.804], [6.672, 8.963, 2.077], [2.699, 2.758, 10.503], [1.636, 9.204, 7.723], [8.561, 3.478, 7.743], [5.817, 1.904, 10.093], [7.571, 4.795, 10.229], [8.666, 0.961, 9.175], [5.815, 6.344, 2.544], [4.286, 9.995, 8.753], [2.348, 4.924, 4.557], [4.215, 0.276, 0.72], [6.72, 0.583, 7.295], [10.037, 9.83, 10.704], [3.83, 8.978, 2.093], [4.528, 2.831, 4.229], [5.082, 9.364, 4.889], [8.419, 0.303, 1.465], [5.749, 3.128, 6.698], [0.691, 0.631, 1.469], [2.131, 5.784, 9.447], [1.823, 2.355, 5.557], [1.916, 8.427, 10.709], [6.88, 8.816, 7.394], [3.206, 1.994, 7.971], [7.721, 8.683, 4.435], [9.453, 6.487, 7.112], [2.178, 6.387, 1.485], [2.871, 0.38, 2.993], [7.615, 2.833, 0.983], [4.893, 3.801, 1.766], [4.038, 7.161, 7.344], [6.089, 0.852, 2.679], [1.949, 2.799, 2.438], [9.945, 5.581, 9.996], [10.87, 5.803, 3.597]], "Sn": [[0.597, 9.776, 9.459], [2.667, 3.91, 8.888], [10.082, 2.222, 8.365], [3.896, 2.499, 6.056], [8.573, 5.35, 8.553], [9.196, 4.265, 0.576], [3.138, 6.448, 5.673], [7.94, 10.204, 8.355], [7.536, 1.136, 10.805], [0.06, 7.801, 7.169], [6.518, 10.151, 3.743], [10.096, 10.152, 1.733]]}}, "structure_relaxed_by_dft": {"cubic_cell_side_angstrom": 10.909, "positions_angstrom": {"Hf": [[7.697, 7.288, 2.756], [2.353, 10.108, 1.175], [1.012, 4.248, 5.972], [9.208, 4.609, 3.865], [7.496, 2.159, 6.244], [0.821, 6.489, 10.652]], "In": [[7.784, 7.384, 6.11], [5.656, 4.522, 3.697], [3.351, 8.052, 9.072], [3.102, 9.753, 4.294], [5.782, 3.88, 10.823], [4.199, 1.876, 2.333], [1.867, 0.427, 6.943], [0.904, 2.463, 0.546], [4.101, 6.975, 1.593], [5.204, 9.986, 6.897], [9.78, 10.451, 5.469], [5.238, 5.164, 7.396], [3.896, 0.993, 9.655], [0.366, 7.735, 3.622], [1.575, 4.778, 2.63], [5.449, 9.476, 0.472], [1.015, 1.304, 3.658], [8.138, 1.768, 2.942]], "O": [[3.157, 4.374, 6.884], [0.055, 7.749, 9.15], [9.956, 0.383, 3.536], [2.397, 7.839, 4.477], [0.713, 3.599, 7.933], [9.397, 1.355, 6.554], [10.308, 8.369, 5.347], [7.489, 3.347, 4.357], [0.381, 4.676, 0.847], [3.765, 0.39, 5.95], [0.962, 9.254, 2.41], [9.484, 8.222, 2.313], [4.755, 7.658, 10.622], [0.453, 0.713, 8.403], [9.732, 3.187, 2.47], [5.041, 5.754, 5.298], [1.277, 6.27, 6.533], [4.565, 4.515, 9.253], [9.66, 9.551, 7.555], [1.098, 10.618, 5.149], [2.055, 10.896, 10.229], [8.522, 5.539, 2.004], [6.952, 10.169, 10.125], [7.946, 6.115, 4.439], [10.189, 3.696, 5.326], [10.068, 2.751, 10.329], [6.999, 6.076, 7.592], [7.612, 0.598, 4.79], [6.669, 8.937, 2.062], [2.683, 2.768, 10.467], [1.638, 9.185, 7.695], [8.53, 3.475, 7.718], [5.787, 1.908, 10.076], [7.542, 4.792, 10.209], [8.649, 0.98, 9.175], [5.814, 6.324, 2.533], [4.266, 9.972, 8.734], [2.41, 4.914, 4.52], [4.179, 0.268, 0.706], [6.698, 0.584, 7.288], [9.988, 9.779, 10.678], [3.819, 8.967, 2.11], [4.542, 2.798, 4.215], [5.076, 9.315, 4.879], [8.394, 0.297, 1.457], [5.733, 3.131, 6.688], [0.668, 0.614, 1.447], [2.117, 5.785, 9.437], [1.818, 2.363, 5.519], [1.907, 8.422, 10.704], [6.9, 8.807, 7.37], [3.184, 1.998, 7.942], [7.727, 8.68, 4.416], [9.461, 6.449, 7.102], [2.146, 6.405, 1.509], [2.842, 0.379, 2.984], [7.592, 2.836, 0.991], [4.849, 3.809, 1.758], [4.042, 7.167, 7.329], [6.059, 0.834, 2.63], [1.955, 2.775, 2.417], [9.907, 5.607, 10.002], [10.888, 5.736, 3.689]], "Sn": [[0.564, 9.777, 9.417], [2.642, 3.919, 8.851], [10.066, 2.228, 8.323], [3.883, 2.5, 6.034], [8.557, 5.341, 8.544], [9.173, 4.253, 0.58], [3.165, 6.439, 5.655], [7.935, 10.198, 8.346], [7.497, 1.136, 10.789], [0.082, 7.772, 7.154], [6.493, 10.127, 3.728], [10.058, 10.109, 1.73]]}}, "run_times": ["r²SCAN response to a field in our DFT code, 4 runs (99 to 104 atoms): 31 to 40 s each on one H100."]}